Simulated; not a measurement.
{"formula": "CdAsCl", "space_group": "P2_1/m", "property": "Bader charges", "method": {"name": "r²SCAN+rVV10, with Bader's analysis of the density", "program": "our DFT code", "known_error": "In our tests on over 100 crystals, our DFT code's and VASP's mean charges of an element differed by 0.01 e in the median, and by about 0.3 e at most, in perchlorates, where our DFT code's match a calculation with all the electrons."}, "notes": ["A Bader charge is not an oxidation state: in a salt it's usually smaller, and in an alloy it also counts how the atoms share the space.", "Our own script averages the atoms' charges, and gives any maximum of the density on a bond between two like atoms of a non-metal or metalloid to those atoms."], "caution": "The crystal's structure or ground state is in some doubt; see the notes after the results.", "values": {"mean_charges_e": {"Cd": 0.84, "As": -0.22, "Cl": -0.62}, "mean_basin_volumes_Å3": {"Cd": 20.9, "As": 26.5, "Cl": 26.3}}, "structure": {"cell": {"a": 4.562, "b": 3.813, "c": 8.524, "beta": 95.67}, "sites": [["Cd", "2e", -0.0489, 0.25, 0.2627], ["As", "2e", 0.4538, 0.25, 0.0884], ["Cl", "2e", 0.7596, 0.25, 0.5961]], "relaxed_in": "r²SCAN+rVV10", "starting_structure": "a calculated one from the Alexandria database"}, "ground_state": {"method": "r²SCAN+rVV10", "program": "our DFT code", "energy_above_hull_meV_per_atom": 77, "magnetic_order": "none"}, "notes_on_the_results": {"notes": ["The remaining notes are on the crystal's structure and ground state.", "The crystal's relaxation moved far from the starting structure.", "In r²SCAN+rVV10, a gap as narrow as this crystal's is often half the real one, or less."]}, "run_times": {"this_property": ["Our DFT code, r²SCAN+rVV10 single point with Bader charges (6 atoms, 256 k-points): 23 s on 4 vCPUs (Intel Xeon)."]}}